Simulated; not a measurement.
{"formula": "Zr2ON2", "space_group": "P1", "property": "band gap", "method": {"name": "HSE06, without phonons or spin–orbit coupling, but for the values that name the coupling", "program": "dft", "known_error": "In our tests on 150 semiconductors to which it gave 1 to 4 eV, HSE06 missed the measured gap by 0.3 eV on average, and was up to about 1 eV too narrow in ionic ones."}, "notes": ["HSE06's band edges were sought on its k-mesh, at points where the ground state's bands lie at or near their edges, and where its own levels pointed to a narrower gap. So a place that symmetry doesn't fix is usually taken from those bands, and is only rough.", "Coordinates of k are in the reciprocal axes of the conventional cell."], "structure": {"cell": {"a": 8.782, "b": 8.783, "c": 8.784, "alpha": 109.57, "beta": 109.39, "gamma": 109.36}, "sites": [["Zr", "1a", 0, 0, 0], ["Zr", "1a", 0.0104, 0.5157, 0.4976], ["Zr", "1a", 0.0367, 0.2867, 0.815], ["Zr", "1a", 0.2221, 0.2602, 0.5342], ["Zr", "1a", 0.2483, 0.0414, 0.7739], ["Zr", "1a", 0.2697, 0.5547, 0.3024], ["Zr", "1a", 0.2926, 0.8314, 0.0344], ["Zr", "1a", 0.4681, 0.79, 0.7509], ["Zr", "1a", 0.4993, 0.5716, 0.0643], ["Zr", "1a", 0.5107, 0.0771, 0.5663], ["Zr", "1a", 0.5518, 0.301, 0.3208], ["Zr", "1a", 0.7228, 0.7599, 0.5411], ["Zr", "1a", 0.7461, 0.0403, 0.2719], ["Zr", "1a", 0.7674, 0.5502, 0.784], ["Zr", "1a", 0.8, 0.3372, 0.0408], ["Zr", "1a", 0.9835, 0.8044, 0.2564], ["O", "1a", 0.0207, 0.2747, 0.056], ["O", "1a", 0.2421, 0.5763, 0.0449], ["O", "1a", 0.2894, 0.0885, 0.0564], ["O", "1a", 0.4849, 0.3207, 0.5489], ["O", "1a", 0.5301, 0.0827, 0.8349], ["O", "1a", 0.711, 0.5328, 0.0157], ["O", "1a", 0.7726, 0.8161, 0.3299], ["O", "1a", 0.9841, 0.282, 0.558], ["N", "1a", 0.0279, 0.5864, 0.2923], ["N", "1a", 0.0299, 0.7701, 0.0243], ["N", "1a", 0.2133, 0.7766, 0.7533], ["N", "1a", 0.2277, 0.0012, 0.5138], ["N", "1a", 0.2695, 0.5103, 0.5239], ["N", "1a", 0.3021, 0.3198, 0.818], ["N", "1a", 0.4815, 0.4972, 0.2683], ["N", "1a", 0.4958, 0.818, 0.5155], ["N", "1a", 0.5175, 0.0374, 0.3185], ["N", "1a", 0.5288, 0.8017, 0.0162], ["N", "1a", 0.7254, 0.783, 0.7995], ["N", "1a", 0.7443, 0.2676, 0.2343], ["N", "1a", 0.79, 0.3046, 0.7751], ["N", "1a", 0.7991, 0.5514, 0.5578], ["N", "1a", 0.9849, 0.0138, 0.7388], ["N", "1a", 0.9956, 0.0602, 0.2522]], "relaxed_in": "r²SCAN", "starting_structure": "a calculated one from the Materials Project"}, "values": {"band_gap_eV": 2.86, "gap_type": "indirect", "valence_top_at": "near k = (0.24, 0.26, −0.27)", "conduction_bottom_at": "Γ", "least_direct_gap_eV": 2.94, "least_direct_gap_at": "Γ", "band_gap_with_spin_orbit_eV": 2.85}, "ground_state": {"method": "r²SCAN", "program": "dft", "energy_above_hull_meV_per_atom": 0, "band_gap_eV": 2.15, "magnetic_order": "none"}, "notes_on_the_results": {"notes": ["The gap with spin–orbit coupling is HSE06's, less the 0.01 eV that the coupling takes from the gap in r²SCAN on this structure."]}, "run_times": {"this_property": ["HSE06 single point with band energies (40 atoms, 3×3×3 k-mesh, bands at 8 k-points): 64 s on 32 vCPUs (AMD EPYC).", "r²SCAN+SOC single point with band energies (40 atoms, 3×3×3 k-mesh, with a search for the band edges over many further k-points): 5.0 min on 16 vCPUs (AMD EPYC).", "Together these used 1.9 vCPU-hours.", "Of these, the runs added for a study of the band edges with spin–orbit coupling (methods run: r²SCAN+SOC) used 80 vCPU-minutes.", "A calculation may also rest on runs that weren't added for it."]}}